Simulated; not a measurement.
{"property": "capture of carriers at a defect's level", "host": "monoclinic HfO₂", "formula": "HfO2", "space_group": "P2_1/c", "defect": "Si on a site of Hf next to an interstitial N", "symbol": "Si_Hf–N_i", "level": "(+3/+2)", "method": "Every value is calculated by DFT, and not measured, in our plane-wave PAW DFT code. Each is under its method's name: the screened hybrid HSE06; DD-r²SCAN, which is r²SCAN with a share of 1/ε∞ = 0.22 of unscreened exact exchange; the middle-range hybrid HISS; or plain r²SCAN, whose gap is too narrow. The cell has 144 sites, on r²SCAN's lattice, with one mean-value k-point and smooth cutoffs centred on 510 eV (HSE06 and HISS) and 540 eV (DD-r²SCAN and r²SCAN). Each charge's start came from a search of many sites, shapes and spins in r²SCAN and HSE06, on an earlier build. HSE06 relaxed those starts. To find two states that a downhill path joins, one charge's structure is then given the other charge and relaxed. Each method relaxed both states at those spins, and followed each along the line through the minima, with closed shells kept unpolarised. Lower electronic states were searched for at both minima's structures, and not at the other points. The points take a looser SCF tolerance than the default, which moved a test's energy by under 0.2 meV. Where the carrier leaves its orbital on the defect, the difference of the two curves is extended as a straight line. Levels have Kumagai and Oba's correction (Phys. Rev. B 89, 195205), and count from that method's own band edges. The ions beyond the cell are added, as a second vibration that a point charge displaces, to the relaxation energies, Huang–Rhys factors, light, barriers and cross-sections. Cross-sections follow Alkauskas, Yan and Van de Walle (Phys. Rev. B 90, 075202), on each method's anharmonic curves. All take HSE06's electron–phonon coupling with the bands within 26 meV of the edge, uncorrected for the cell's charge, and a point charge's Sommerfeld factor at HSE06's harmonic mean mass. That analysis is by our own code. There is no spin–orbit coupling, dispersion term, vibrational entropy or narrowing of the gap by vibrations.", "lab_check": {"result": "This kind missed most of the marks that were set before it was compared with measurements. Only its levels passed. The figures are HSE06's, mostly for Si, Ge and GaN, and no gate oxide or silicon nitride was checked.", "levels": "Passed in HSE06 and DD-r²SCAN, and missed in the other two. 55 of 57 were found, and missed by 0.13 eV on average (10% of the gap), and by up to 0.67. DD-r²SCAN's missed by 0.13, HISS's by 0.18 and r²SCAN's by 0.28. Differences within a host missed by 0.14 eV, which is 90% of their mean size, though those over 0.2 eV had the right sign in 93% of pairs. The only three in oxides (Ga₂O₃ and ZnO) were all about 0.4 eV too shallow (34 to 71% of their depth). HSE06's gaps of GaN and AlN are 8% too narrow, and the other hybrids' 5 to 16% too wide. Oxides' gaps may be further off.", "relaxation_energies": "Missed. 20 were too large by 0.17 eV on average (53% of the measured mean), as an offset and not a factor, and the other hybrids' were larger still. In GaN about 0.07 eV of that comes from how the measured ones are defined. Changes within a host were good to 28%, and those over 0.1 eV had the right sign in 96% of pairs. Ten phonon energies were 37% too low, largely as they leave out the ions beyond the cell.", "light": "Missed. All 16 energies were too low, by 0.45 eV on average (17%; DD-r²SCAN's missed by 12% and HISS's by 11%) and by up to 1.3 in ZnO, though changes over 0.2 eV within a host all had the right sign. Ten widths in GaN were within 11% on average, but their order was unreliable.", "cross_sections": "Missed badly. 30 of 44 got a value. The 16 that release under three times their relaxation energy were off by a median factor of 10, and by up to 10⁵. The other 14 were off by a median factor of about 6,000, and by up to 10¹⁰ or more, nearly all too low, as were all 7 at attractive centres.", "barriers": "Missed. The cross-sections' own had a value for only 11, which missed by 0.02 eV on average, or as much as their size. Of the 16 classical barriers on the curves, 8 were under 0.1 eV, and the rest were 0.12 to 2.3 eV. So a high barrier or a small cross-section here doesn't show that the real capture is slow."}, "known_error": "A random sample, of 69 levels of 25 defects, was repeated in HSE06 in a cell about twice as large, at one k-point. In gaps over 2 eV the levels moved by 0.3% of the gap on average, the relaxation energies by 1.5% of their mean and the barriers by 5% of theirs. In narrower gaps those were 1.3%, 7% and 27%, the last mostly in a few cases. Cross-sections typically moved under twofold, but at worst by over 10⁵ (in Ge). By the later, fuller set of those repeats, about one in nine distances between the minima, and one in seven Huang–Rhys factors, moved by 10% or more. Searching 26 crossings in all coordinates changed their barriers by about 20% of their mean, and lowered 5 by over 0.1 eV. In a small cell, VASP's HSE06 repeated 172 sums of the two relaxation energies to 0.3% of their mean in the wider gaps, and to 0.5% in the narrower. In one more it ended in another electronic state, and was 55% higher. A barrier that rests on an extended curve is rough. Searching 61 defects again, with three times the random moves, found a lower state at 7 of their 183 stable charges (4%).", "definitions": "Q is the mass-weighted distance along the straight line from the higher charge's minimum (x = 0) to the lower's (x = 1). A charge's relaxation energy is its energy at the other's structure above its own minimum. Its phonon energy is from the cell's curvature along Q about that minimum, and its Huang–Rhys factor counts the phonons in its relaxation. A barrier on the curves is the least classical energy at which the two states meet, with the carrier at its band's edge. Tunnelling or a crossing off the line can make a real activation energy far lower, and a repulsive centre's field adds to it. Marcus's is (released − λ)²/4λ, for the mean relaxation energy λ, where the two are within twofold. A capture is inverted if it releases more than the final charge's relaxation energy. Light's energies are vertical ones, between the level and that band's edge. They're given where they lie in the gap and both charges keep the carrier on the defect, and don't show that it glows. A width is at half height, for a Gaussian. It takes one vibration along the line for all those in the cell, and so is narrower than they would give wherever soft and stiff ones both take part. A cross-section is for direct capture by many phonons alone, into one final structure, and is the coefficient over √(3kT/m), with the density-of-states mass. It leaves out capture through excited or hydrogen-like states, other vibrations, Auger capture and light, so a real one can be far larger. The carrier is taken to be in its band, though many oxides trap holes by themselves. A host's atom between the sites, with an empty site beside it, has sometimes just swung aside by about 1 Å, with its bonds whole. A small v is a vacancy.", "notes_with_values_in_HSE06_unless_they_name_another_method": ["In this host HSE06 traps a hole with no defect, about 0.11 eV from its band's edge. So a defect binds one only by as much as its level is deeper than that.", "Some of these results are doubtful; see the notes after them."], "band_gap_eV": {"HSE06": 5.72, "DD-r²SCAN": 6.58, "HISS": 6.58, "r²SCAN": 4.59}, "level_above_valence_band_eV": {"HSE06": 5.23, "DD-r²SCAN": 5.75, "HISS": 6.0, "r²SCAN": 1.06}, "distance_between_the_minima_u½Å": {"HSE06": 2.45, "DD-r²SCAN": 2.63, "HISS": 2.63, "r²SCAN": 5.1}, "longest_move_of_an_atom_Å": {"HSE06": 0.2, "DD-r²SCAN": 0.21, "HISS": 0.21, "r²SCAN": 0.59}, "part_of_each_relaxation_energy_from_ions_beyond_the_cell_eV": 0.28, "states": [{"charge": 3, "net_spin_μB": 0, "structure_in_HSE06": "One Si lies 0.88 Å from a 7-fold site of Hf, with 4 O at 1.69 to 1.78 Å and 1 N at 1.87 Å. One N lies between the sites, with 3 O at 1.35 to 1.40 Å, 1 Si at 1.87 Å and 1 Hf at 2.75 Å. Those two atoms are 1.87 Å apart.", "relaxation_energy_eV": {"HSE06": 0.99, "DD-r²SCAN": 1.1, "HISS": 1.13, "r²SCAN": 1.6}, "phonon_energy_meV": {"HSE06": 31, "DD-r²SCAN": 31, "HISS": 31, "r²SCAN": 57}, "Huang_Rhys_factor": {"HSE06": 26.0, "DD-r²SCAN": 30.0, "HISS": 30.0, "r²SCAN": 26.0}}, {"charge": 2, "net_spin_μB": 1, "structure_in_HSE06": "One Si lies 0.87 Å from a 7-fold site of Hf, with 4 O at 1.69 to 1.77 Å and 1 N at 1.86 Å. One N lies between the sites, with 3 O at 1.35 to 1.41 Å, 1 Si at 1.86 Å and 1 Hf at 2.74 Å. Those two atoms are 1.86 Å apart.", "relaxation_is_a_rough_one_from_an_extended_curve_in": "HSE06, DD-r²SCAN, HISS and r²SCAN", "relaxation_energy_eV": {"HSE06": 0.66, "DD-r²SCAN": 0.79, "HISS": 0.83, "r²SCAN": 4.19}, "phonon_energy_meV": {"HSE06": 26, "DD-r²SCAN": 28, "HISS": 28, "r²SCAN": 33}, "Huang_Rhys_factor": {"HSE06": 18.0, "DD-r²SCAN": 22.0, "HISS": 22.0, "r²SCAN": 120.0}}], "electron_capture": {"reaction": "Si_Hf–N_i(+3) + e⁻ → Si_Hf–N_i(+2)", "centre": "attractive", "energy_released_eV": {"HSE06": 0.49, "DD-r²SCAN": 0.83, "HISS": 0.58, "r²SCAN": 3.53}, "barrier_rests_on_an_extended_curve_in": "HSE06, DD-r²SCAN, HISS and r²SCAN", "barrier_on_the_curves_eV": {"HSE06": 0.01, "DD-r²SCAN": 0.0, "HISS": 0.02, "r²SCAN": 0.04}, "Marcus's_barrier_eV": {"HSE06": 0.03, "DD-r²SCAN": 0.0, "HISS": 0.04}, "absorbed_light_that_frees_the_carrier_eV": {"HSE06": 1.48, "DD-r²SCAN": 1.93, "HISS": 1.7}, "doubts_on_the_cross_section": "A value over 2.7e-14 cm² passes what s-wave scattering allows at 300 K, so it only shows that the capture is very fast.", "direct_multiphonon_cross_section_at_300_K_cm²": {"HSE06": 6.9e-12, "DD-r²SCAN": 1.1e-11, "HISS": 4.9e-12}, "its_range_among_the_hybrids_in_decades": 0.4, "in_HSE06": {"coupling_eV_per_u½Å": 0.13, "coupling_taken_at": "Si_Hf–N_i(+2)", "Sommerfeld_factor_at_300_K": 31.0, "coefficient_at_300_K_cm³_per_s": 6.5e-05, "cross_section_cm²": {"150 K": 1.5e-11, "450 K": 4.2e-12}, "its_activation_energy_near_300_K_eV": -0.03}}, "hole_capture": {"reaction": "Si_Hf–N_i(+2) + h⁺ → Si_Hf–N_i(+3)", "centre": "repulsive", "energy_released_eV": {"HSE06": 5.23, "DD-r²SCAN": 5.75, "HISS": 6.0, "r²SCAN": 1.06}, "barrier_on_the_curves_eV": {"HSE06": "over 2.5", "DD-r²SCAN": "over 2.5", "HISS": "over 2.5"}, "Marcus's_barrier_eV": {"HSE06": "over 2.5", "DD-r²SCAN": "over 2.5", "HISS": "over 2.5"}, "emitted_light_eV": {"HSE06": 4.24, "DD-r²SCAN": 4.65, "HISS": 4.87}, "its_width_at_0_K_eV": {"HSE06": 0.53, "DD-r²SCAN": 0.54, "HISS": 0.55}, "doubts_on_the_cross_section": "In HSE06 the capture releases over three times its relaxation energy, where one vibration gives far too little, and other routes usually take over. A point charge overstates the repulsion of so heavy or weakly screened a carrier.", "direct_multiphonon_cross_section_at_300_K_cm²": {"HSE06": "under 1e-24", "DD-r²SCAN": "under 1e-24", "HISS": "under 1e-24"}, "in_HSE06": {"coupling_eV_per_u½Å": 0.01, "coupling_taken_at": "Si_Hf–N_i(+2)", "Sommerfeld_factor_at_300_K": 6.9e-06}}, "agreement_between_methods": {"the_level_lies": {"in the gap's upper half": "HSE06, DD-r²SCAN and HISS", "in the gap's lower half": "r²SCAN"}, "the_lower_barrier_on_the_curves_is": {"the electron's": "HSE06, DD-r²SCAN, HISS and r²SCAN"}, "the_electron's_capture_is": {"not inverted": "HSE06, HISS and r²SCAN", "inverted": "DD-r²SCAN"}, "the_hole's_capture_is": {"inverted": "HSE06, DD-r²SCAN and HISS", "not inverted": "r²SCAN"}, "range_of_λ_among_the_hybrids_as_percent_of_its_mean": 17}, "atoms_in_HSE06": {"orbital_that_takes_the_carrier": "By Löwdin's projections at x = 0.5 and one k-point, which can make like atoms differ, it has 23% on Hf3 (mostly d), 14% on Hf5 (mostly d) and 10% on Hf2 (mostly d), and 36% on the half of the atoms that is furthest from the defect.", "bonds_and_near_distances_that_change_most_Å_from_+3_to_+2": ["O9–Hf4 2.276 → 2.116", "Hf3–Hf5 3.41 → 3.27", "Hf3–O10 2.031 → 2.096", "Hf5–O13 2.036 → 2.095", "Hf5–O14 2.121 → 2.178", "Hf3–O5 2.368 → 2.314", "O12–Hf5 2.244 → 2.294"], "columns": "atom | place at x = 0, in Å from the defect's middle | move to x = 1, in Å | moments at x = 0 and 1, in μB | Bader charges likewise", "nearest_atoms": ["Si1 | -0.88 -0.26 -0.18 | 0.02 -0.01 -0.01 | 0.00 0.01 | 3.26 3.26", "N1 | 0.88 0.26 0.18 | 0.01 0.00 -0.01 | 0.00 0.01 | 0.24 0.22", "O1 | 1.26 1.25 -0.65 | 0.01 0.00 -0.01 | 0.00 0.00 | -0.84 -0.84", "O2 | 1.77 -0.78 0.18 | 0.01 0.00 0.00 | 0.00 0.00 | -0.84 -0.84", "O3 | 0.93 0.73 1.50 | 0.00 0.01 -0.01 | 0.00 0.01 | -0.86 -0.85", "O4 | -0.80 -1.47 -1.36 | 0.01 -0.01 -0.01 | 0.00 0.00 | -1.54 -1.54", "O5 | -1.58 0.92 0.84 | 0.02 -0.03 -0.01 | 0.00 0.02 | -1.54 -1.56", "O6 | -1.06 -1.48 1.06 | 0.01 -0.01 -0.01 | 0.00 0.00 | -1.53 -1.53", "O7 | -1.16 0.85 -1.54 | 0.01 -0.01 0.00 | 0.00 0.00 | -1.52 -1.52", "O8 | -3.36 -1.14 0.19 | -0.01 -0.01 0.01 | 0.00 0.00 | -1.37 -1.37", "Hf1 | 2.58 -0.53 2.19 | -0.01 0.01 0.00 | 0.00 0.00 | 2.76 2.76", "Hf2 | -2.30 2.54 -0.50 | 0.03 -0.01 0.04 | 0.00 0.14 | 2.77 2.69", "Hf3 | -0.48 2.12 2.56 | -0.07 0.00 -0.05 | 0.00 0.26 | 2.80 2.61", "O9 | -1.15 3.50 1.14 | 0.17 0.08 -0.07 | 0.00 0.06 | -1.41 -1.46", "O10 | 1.24 3.15 2.85 | -0.02 0.03 0.00 | 0.00 0.01 | -1.35 -1.35", "Hf4 | 0.00 5.06 -0.05 | 0.00 0.01 -0.02 | 0.00 0.03 | 2.78 2.77", "O11 | -3.85 3.15 2.85 | -0.08 0.04 0.07 | 0.00 0.03 | -1.36 -1.36", "Hf5 | -2.70 4.66 2.12 | 0.04 -0.09 -0.02 | 0.00 0.19 | 2.78 2.65", "O12 | -1.59 6.19 0.91 | 0.01 0.02 -0.01 | 0.00 0.00 | -1.40 -1.40", "O13 | -4.38 5.76 1.81 | 0.01 -0.02 0.00 | 0.00 0.00 | -1.35 -1.35", "O14 | -2.04 6.10 3.54 | 0.01 -0.01 0.00 | 0.00 0.00 | -1.40 -1.41"]}, "curves_in_HSE06": {"columns": "x | Q in u½Å | the cell's energy in eV above its own minimum, of Si_Hf–N_i(+3) | of Si_Hf–N_i(+2). Brackets mark a point that the curve leaves out, as one charge's electrons are changing their state there or before it, and a dash one that wasn't obtained.", "points": ["-2.00 | -4.90 | 2.602 | (2.660)", "-1.46 | -3.58 | 1.398 | (1.492)", "-0.95 | -2.33 | 0.596 | (0.718)", "-0.45 | -1.11 | 0.136 | (0.278)", "0.00 | 0.00 | 0.000 | (0.134)", "0.25 | 0.61 | 0.043 | (0.121)", "0.50 | 1.22 | 0.172 | 0.084", "0.75 | 1.84 | 0.391 | 0.027", "1.00 | 2.45 | 0.702 | 0.000", "1.60 | 3.92 | 1.836 | 0.215", "1.98 | 4.85 | 2.857 | 0.621", "2.43 | 5.94 | 4.378 | 1.416", "2.88 | 7.06 | 6.294 | 2.615"]}, "host_crystal": {"primitive_cell_Å": ["5.1136 0.0000 -0.0068", "0.0000 5.1816 0.0000", "-0.8647 0.0000 5.2237"], "supercell_matrix": [[-1, 2, -1], [1, 2, 1], [2, -1, -1]], "nearest_image_Å": 12.4, "means_over_directions_in_r²SCAN": {"optical_permittivity": 4.55, "static_permittivity": 17.6, "mean_longitudinal_optical_phonon_meV": 83}, "masses_of_one_band_and_valley_in_HSE06": {"electron": {"density_of_states": 1.6, "harmonic_mean": 1.3}, "hole": {"density_of_states": 3.1, "harmonic_mean": 2.7}}}, "notes_on_the_results": {"notes_with_values_in_HSE06_unless_they_name_another_method": ["This Si_Hf–N_i(+2) lies 3.65 eV above the lowest that was found at that charge, and so is metastable. The level between the two charges' lowest states is at 1.58 eV from the valence band's edge.", "In r²SCAN an atom ended over 0.25 Å from its start, so the values are for another structure than HSE06's.", "The carrier lies on a few of the host's atoms, with much of it far from the defect. So this is probably the host's own polaron, held at most by the defect's charge and strain."]}, "run_times": ["HSE06 relaxation and search for lower electronic states in our DFT code, 4 runs (145 atoms): 29 to 56 s each on one H100.", "HSE06 in our DFT code: both charges' relaxations, the points of both curves, and the searches for lower electronic states (145 atoms): 298 s on one H100.", "HSE06 relaxation of the perfect supercell, and band edges in the primitive cell, in our DFT code (144 atoms): 19 s on one H200.", "HSE06 electron–phonon couplings with the band edges in our DFT code (145 atoms): 115 s on one H100.", "DD-r²SCAN in our DFT code: both charges' relaxations, the points of both curves, and the searches for lower electronic states (145 atoms): 301 s on one H100.", "DD-r²SCAN relaxation of the perfect supercell, and band edges in the primitive cell, in our DFT code (144 atoms): 17 s on one H200.", "HISS in our DFT code: both charges' relaxations, the points of both curves, and the searches for lower electronic states (145 atoms): 303 s on one H100.", "HISS relaxation of the perfect supercell, and band edges in the primitive cell, in our DFT code (144 atoms): 49 s on one H200.", "r²SCAN in our DFT code: both charges' relaxations, the points of both curves, and the searches for lower electronic states (145 atoms): 1,861 s on 32 vCPUs (AMD EPYC 9755).", "r²SCAN relaxation of the perfect supercell, and band edges in the primitive cell, in our DFT code (144 atoms): 20 s on 32 vCPUs (AMD EPYC)."]}